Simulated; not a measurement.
{"formula": "TiSnO3", "space_group": "P2_1/m", "property": "phonon spectrum", "method": {"name": "harmonic phonons by finite displacements in r²SCAN+rVV10", "program": "The DFT code for the forces and phonopy 4.13 for the interpolation, with our own scripts for the force constants and sums", "known_error": "In our tests of r²SCAN on insulators without moments, the highest optical frequency at Γ, without any longitudinal shift, was typically 1.3% from the measured one (91 crystals) and the entropy at 298 K 1.2% (62), with nine in ten within about 6 and 4%, but one soft polar mode was 30% too low."}, "notes": ["The force constants are from frozen waves at 8 distinct wavevectors, on a superlattice that is at least 7 Å across.", "The LO–TO splitting is from Born charges and ε∞ found by perturbation theory with r²SCAN.", "The optical frequencies at Γ are without the shift of the longitudinal modes.", "The sums over the modes are given whether or not the crystal survives to each temperature, and leave out anharmonicity and thermal expansion.", "An instability between the calculated wavevectors could be missed, as could a weak one to a uniform strain.", "The Debye temperature is that of a Debye spectrum with the same mean frequency, and can lie far from the usual one, which rests on the sound waves.", "The dispersion's lines are in the reciprocal axes of the conventional cell, and run from Γ up to the wave that doubles the primitive cell. A point with * is interpolated, which is least sure for the lowest branches, and can make a real mode imaginary. At ζ = 0 the longitudinal modes have their shift for that direction. On a superlattice under 10 Å across, a low mode with * can be off by half or more, as one was in our test of HfVGe. Here the interpolation may well make the lowest modes too soft.", "Wavevectors q are in the reciprocal axes of the conventional cell.", "The values leave out spin–orbit coupling.", "The remaining notes are on the crystal's structure and ground state.", "The gap in r²SCAN+rVV10 is typically 20 to 30% too narrow, by our tests."], "caution": "Some of these results are doubtful; see the notes after them.", "structure": {"cell": {"a": 6.151, "b": 3.658, "c": 6.702, "beta": 111.4}, "sites": [["Ti", "2e", 0.0178, 0.25, 0.1936], ["Sn", "2e", 0.4196, 0.25, 0.7225], ["O", "2e", 0.0532, 0.25, 0.902], ["O", "2e", 0.3091, 0.25, 0.3865], ["O", "2e", 0.8059, 0.25, 0.3269]], "relaxed_in": "r²SCAN+rVV10", "starting_structure": "a calculated one from the Alexandria database"}, "values": {"has_imaginary_modes": false, "highest_frequency_cm-1": 851, "optical_frequencies_at_gamma_cm-1": [52, 76, 83, 119, 123, 164, 188, 203, 224, 248, 260, 275, 278, 320, 324, 335, 380, 420, 427, 510, 512, 515, 623, 657, 668, 713, 793], "highest_longitudinal_frequency_at_gamma_cm-1": 851, "frequencies_at_zone_boundary_cm-1": {"q = (1/2, 0, 0)": [33, 55, 71, 73, 79, 106, 119, 141, 172, 177, 197, 230, 257, 263, 281, 294, 315, 326, 344, 376, 399, 429, 493, 510, 514, 639, 668, 699, 788, 850], "q = (0, 0, 1/2)": [39, 43, 54, 66, 99, 102, 110, 126, 155, 159, 162, 244, 254, 268, 275, 286, 326, 332, 346, 358, 412, 431, 509, 515, 593, 626, 668, 676, 765, 815], "q = (1/2, 0, 1/2)": [47, 51, 57, 81, 92, 118, 120, 132, 162, 177, 196, 202, 249, 270, 288, 312, 314, 330, 344, 359, 379, 428, 511, 514, 565, 668, 674, 716, 741, 795], "q = (0, 1/2, 1/2)": [73, 73, 107, 107, 129, 129, 142, 142, 207, 207, 235, 235, 268, 268, 305, 305, 323, 323, 379, 379, 418, 418, 478, 478, 604, 604, 692, 692, 793, 793], "q = (1/2, 1/2, 1/2)": [73, 73, 108, 108, 117, 117, 149, 149, 177, 177, 226, 226, 263, 263, 285, 285, 358, 358, 399, 399, 421, 421, 473, 473, 599, 599, 690, 690, 786, 786], "q = (1/2, 1/2, 0)": [73, 73, 104, 104, 111, 111, 154, 154, 181, 181, 222, 222, 238, 238, 317, 317, 348, 348, 396, 396, 425, 425, 476, 476, 592, 592, 689, 689, 791, 791], "q = (0, 1/2, 0)": [74, 74, 102, 102, 127, 127, 170, 170, 203, 203, 221, 221, 260, 260, 292, 292, 350, 350, 385, 385, 421, 421, 490, 490, 596, 596, 688, 688, 787, 787]}, "dispersion_cm-1": {"(ζ, 0, 0)": {"ζ = 0": [0, 0, 0, 52, 76, 83, 123, 135, 164, 196, 203, 224, 248, 275, 278, 306, 320, 325, 335, 380, 427, 427, 510, 512, 515, 623, 668, 698, 793, 841], "ζ = 1/4*": [27, 39, 52, 53, 89, 98, 105, 142, 167, 192, 197, 227, 253, 269, 277, 301, 317, 326, 340, 378, 413, 429, 497, 513, 515, 633, 668, 698, 792, 846], "ζ = 1/2": [33, 55, 71, 73, 79, 106, 119, 141, 172, 177, 197, 230, 257, 263, 281, 294, 315, 326, 344, 376, 399, 429, 493, 510, 514, 639, 668, 699, 788, 850]}, "(0, ζ, 0)": {"ζ = 0": [0, 0, 0, 52, 76, 115, 119, 123, 164, 188, 203, 245, 248, 260, 275, 278, 324, 335, 380, 393, 420, 427, 510, 512, 623, 657, 668, 713, 718, 793], "ζ = 1/4*": [40, 61, 65, 95, 97, 125, 157, 164, 195, 195, 216, 228, 259, 276, 297, 303, 325, 345, 382, 393, 406, 406, 482, 505, 612, 614, 680, 700, 755, 798], "ζ = 1/2": [74, 74, 102, 102, 127, 127, 170, 170, 203, 203, 221, 221, 260, 260, 292, 292, 350, 350, 385, 385, 421, 421, 490, 490, 596, 596, 688, 688, 787, 787]}, "(0, 0, ζ)": {"ζ = 0": [0, 0, 0, 52, 76, 83, 123, 131, 164, 193, 203, 224, 248, 260, 275, 278, 320, 329, 335, 380, 427, 447, 510, 515, 559, 623, 664, 668, 793, 812], "ζ = 1/4*": [22, 34, 52, 52, 76, 93, 113, 131, 161, 175, 183, 236, 255, 271, 272, 277, 323, 334, 335, 377, 411, 442, 509, 515, 578, 625, 668, 669, 779, 815], "ζ = 1/2": [39, 43, 54, 66, 99, 102, 110, 126, 155, 159, 162, 244, 254, 268, 275, 286, 326, 332, 346, 358, 412, 431, 509, 515, 593, 626, 668, 676, 765, 815]}}, "density_of_states": {"bin_width_cm-1": 50, "percent_of_modes": [2, 12, 10, 8, 8, 11, 8, 8, 5, 5, 2, 3, 4, 4, 3, 5, 1]}, "mean_frequency_cm-1": 337, "mean_frequency_by_element_cm-1": {"Ti": 349, "Sn": 115, "O": 407}, "debye_temperature_of_the_mean_frequency_K": 646, "widest_gap_cm-1": 0, "zero_point_energy_meV_per_atom": 62.6, "vibrational_free_energy_meV_per_atom": {"50 K": 62, "100 K": 60, "200 K": 48, "298 K": 29, "600 K": -67, "1000 K": -249}, "vibrational_entropy_J_per_K_mol_atoms": {"50 K": 2.3, "100 K": 6.7, "200 K": 15.3, "298 K": 22.4, "600 K": 37.5, "1000 K": 49.7}, "isochoric_heat_capacity_J_per_K_mol_atoms": {"50 K": 4.1, "100 K": 9.1, "200 K": 15.9, "298 K": 19.5, "600 K": 23.2, "1000 K": 24.3}, "isochoric_specific_heat_at_298_K_J_per_g_K": 0.454, "mean_on_site_force_constant_N_per_m": {"Ti": 449, "Sn": 140, "O": 196}, "rms_displacement_along_one_axis_at_298_K_Å": null, "rms_displacement_along_one_axis_at_0_K_Å": null, "rms_displacement_by_axis_at_298_K_Å": null}, "measured": ["Measured on TiSnO3 (R-3): highest zone-centre phonon 706 cm⁻¹ (powder, 300 K, Raman)."], "ground_state": {"method": "r²SCAN+rVV10", "program": "dft", "energy_above_hull_meV_per_atom": 68, "magnetic_order": "none"}, "notes_on_the_results": {"notes": ["No mode is imaginary at the wavevectors that were calculated. Between them the interpolation dips to 13i cm⁻¹ in a few modes, which is probably its own error. Calculated directly at q = (0, 1/8, 0), where it gave 10i, the lowest mode is 29 cm⁻¹.", "The zone's boundary is listed only where a wave doubles the cell. The softest mode there has 84% of its kinetic energy on Sn, and moves the atoms mostly along b. Sn moves furthest.", "The spectrum has no gap wider than 6 cm⁻¹.", "The displacements are unsettled and may be far off, and the sums at 50 to 200 K are less sure than the rest, since they rest on the longest waves, which the interpolation makes too soft.", "The remaining notes are on the crystal's structure and ground state.", "Another structure of this formula, one from the Materials Project in space group R-3, lies 41 meV per atom below the crystal."]}, "run_times": {"this_property": ["r²SCAN+rVV10 single point, 2 runs (10 atoms, 192 k-points): 17 to 23 s each on 4 vCPUs (AMD EPYC).", "r²SCAN+rVV10 single point, 90 runs: from 9 s (10 atoms, 192 k-points) to 96 s (80 atoms, 24 k-points) on 16 vCPUs (AMD EPYC), summing to 35 min.", "r²SCAN DFPT permittivity and Born charges with their ground state (10 atoms, 96 k-points, further k-points of its own for the field's response): 15 s on 16 vCPUs (AMD EPYC).", "phonopy, phonon spectrum and thermal properties from given force constants (10 atoms): 4 s on 4 vCPUs (AMD EPYC).", "phonopy, phonon density of states from given force constants (10 atoms): 3 s on 4 vCPUs (AMD EPYC).", "phonopy, phonon dispersion from given force constants (10 atoms): 2 s on 4 vCPUs (AMD EPYC).", "Together these used 9.5 vCPU-hours."]}}